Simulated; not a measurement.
{"formula": "MnNi6Pt5", "space_group": "Cmmm", "property": "orbital make-up of the electronic states", "method": {"name": "r²SCAN, with Löwdin's projections of the states", "program": "our DFT code", "known_error": "In our tests on 61 crystals, our DFT code and VASP agreed within 0.05 eV on a centre and 1 point on a share nine times in ten, but another choice of orbitals often changes a share by 10 to 60% of itself, and typically moves a centre by 0.1 eV, or by 0.3 for an early metal's d and 0.7 for a metal's p."}, "notes": ["Our DFT code projects the states on free atoms' orbitals, made orthogonal by Löwdin's method, and our own script averages over energy, so counts and shares are approximate.", "A shell's centre is the mean energy of the middle 80% of its filled states, over all its element's atoms, and its marks are the means around their 10% and 90% points. Its count includes its share of the bonds, so a formally empty shell has one too.", "Energies are from the Fermi level, and states are counted down to −12 eV. A shell may have gaps between its marks, so its centre is a mean and needn't be a level. Weight in a distant band can pull a mark far out, and the centre too.", "Densities of states are of both spins, and are converged to about 5%, except beside narrow peaks and in dips. Those at the Fermi level are averaged over about 0.1 eV, so beside a steep edge they take in its tail.", "The rest of the states lies in shells that aren't named, such as most elements' outer s, or in no orbital, as between the atoms. Most metals' empty p shells aren't projected on, so their neighbours' counts and shares take in part of that weight.", "These states are calculated without spin–orbit coupling, which would split Pt 5d.", "The remaining notes are on the crystal's structure and ground state.", "r²SCAN can give a metal moments that are too large, or that the real one lacks, and can choose the wrong order."], "values": {"filled_shells": {"Mn 3d": {"electrons_per_atom": 5.6, "centre_eV": -2.66, "lower_mark_eV": -4.9, "upper_mark_eV": -0.9}, "Ni 3d": {"electrons_per_atom": 8.7, "centre_eV": -2.06, "lower_mark_eV": -4.3, "upper_mark_eV": -0.6}, "Pt 5d": {"electrons_per_atom": 9.0, "centre_eV": -3.65, "lower_mark_eV": -5.9, "upper_mark_eV": -0.9}}, "states_at_the_fermi_level_per_eV_per_atom": 1.02, "mean_states_per_eV_per_atom_in_ranges_from_the_fermi_level": {"−1.5 to 0 eV": 1.68, "−0.3 to 0 eV": 1.04, "0 to 0.3 eV": 0.98, "0 to 1.5 eV": 0.57}, "shares_at_the_fermi_level_percent": {"Ni 3d": 63, "Pt 5d": 26, "Mn 3d": 2, "the rest": 10}, "states_at_the_fermi_level_per_eV_per_atom_of_its_element": {"Mn 3d": 0.24, "Ni 3d": 1.28, "Pt 5d": 0.63}}, "structure": {"cell": {"a": 3.776, "b": 11.347, "c": 7.278}, "sites": [["Mn", "2a", 0, 0, 0], ["Ni", "4l", 0, 0.5, 0.251], ["Ni", "8n", 0, 0.1662, 0.2487], ["Pt", "2d", 0, 0, 0.5], ["Pt", "4i", 0, 0.3379, 0], ["Pt", "4j", 0, 0.334, 0.5]], "relaxed_in": "r²SCAN", "starting_structure": "a calculated one from the Alexandria database"}, "ground_state": {"method": "r²SCAN", "program": "our DFT code", "energy_above_hull_meV_per_atom": 45, "magnetic_order": "ferromagnetic"}, "notes_on_the_results": {"notes": ["Within 1.5 eV of the Fermi level the density of states, per eV and atom and averaged over about 0.1 eV, is highest (2.33) at −1.35 eV. Within 1.5 eV of the Fermi level it is lowest (0.33) at +1.25 eV."]}, "run_times": {"this_property": ["Our DFT code, r²SCAN single point with density of states (12 atoms, 500 k-points, 2,916-point k-mesh for the density of states, spin-polarised): 98 s on 16 vCPUs (AMD EPYC)."]}}